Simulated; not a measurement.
{"formula": "NaCrVSe4", "space_group": "Pm", "property": "refractive index and optical absorption", "method": {"name": "r²SCAN by independent particles, moved to HSE06's gap, without excitons, local fields, phonons or spin–orbit coupling", "program": "dft", "known_error": "We have no test on magnets, and in our tests on 54 other crystals with direct gaps over 1.2 eV, it missed the refractive index measured below the gap by 3% on average."}, "notes": ["In a magnet one shift for all transitions is crude, and those within an ion's own shell, which colour many such crystals, are missing.", "HSE06 can open a false gap in a magnetic chalcogenide, pnictide or intermetallic compound of V, Cr, Fe, Co or Ni that is really a metal, or make a real gap far too wide: in one of our tests three times the measured one.", "The onsets share the error of HSE06's gap. In our tests on 44 magnetic insulators of 3d metals, HSE06 missed the measured gap, mostly an edge of absorption, by 0.7 eV on average, and was usually too wide.", "Coordinates of k are in the reciprocal axes of the conventional cell.", "The remaining notes are on the crystal's structure and ground state.", "r²SCAN can choose the wrong magnetic order, or give one to a crystal that really has none."], "caution": "Some of these results are doubtful; see the notes after them.", "structure": {"cell": {"a": 6.148, "b": 3.633, "c": 7.675, "beta": 110.05}, "sites": [["Na", "1a", 0, 0, 0], ["Cr", "1a", 0.1531, 0, 0.4937], ["V", "1b", 0.7022, 0.5, 0.4952], ["Se", "1a", 0.58, 0, 0.6748], ["Se", "1a", 0.7381, 0, 0.2785], ["Se", "1b", 0.0973, 0.5, 0.7093], ["Se", "1b", 0.2524, 0.5, 0.3065]], "relaxed_in": "r²SCAN", "starting_structure": "a calculated one, made by putting other elements into a structure from the Materials Project or the Crystallography Open Database and relaxing it with the learned potential PET-OMat"}, "values": {"refractive_index_at_long_wavelengths": 3.38, "electronic_permittivity": 11.4, "refractive_index_at_589_nm": 2.99, "refractive_index_at_589_nm_by_polarisation": {"at 8° from c": 2.68, "along b": 2.98, "nearly perpendicular to the bc plane": 3.32}, "birefringence_at_long_wavelengths": 1.108, "birefringence_at_589_nm": 0.637, "abbe_number": null, "onset_of_direct_absorption_at_1_per_μm_eV": 0.95, "onset_above_band_gap_eV": 0.38, "onset_of_direct_absorption_at_10_per_μm_eV": 1.02, "direct_absorption_at_589_nm_per_μm": 20, "efficiency_of_an_ideal_solar_cell_0.5_μm_thick_by_direct_absorption_percent": 14.2}, "ground_state": {"method": "r²SCAN", "program": "dft", "energy_above_hull_meV_per_atom": 32, "magnetic_order": "ferromagnetic", "kind_of_order_is_decided_in_this_method": false}, "notes_on_the_results": {"notes": ["Every transition is moved up by 0.47 eV, which makes the least direct gap 0.95 eV, as in HSE06. The band gap in HSE06 is 0.57 eV, and without phonons nothing is absorbed between the two.", "The transition across r²SCAN's least direct gap, at the zone-boundary point k = (0.5, 0.5, 0), is weak: its Kane energy 2|p|²/m is 0.13 eV, as a mean over polarisations. The first transition at that point whose mean Kane energy is 1 eV or more lies 2.16 eV higher. But absorption is strong just above that gap, so the transition across the least direct gap doesn't describe the edge.", "The polarisations' onsets lie close together: their spread, from where one reaches 1 per μm to where all do, is 0.05 eV.", "Up to 8 eV, the mean ε₂, smoothed by 0.1 eV, has peaks of 9.1 at 1.2 eV, 6.0 at 1.8 eV, 8.7 at 3.1 eV and 8.6 at 3.5 eV.", "Light of 589 nm lies above the direct gap, so the index there is the real part of a complex one, which we haven't tested and which can change fast with the wavelength. The mean index rises by 0.2972 from 656 to 486 nm, for an Abbe number of 6.7, which doesn't count, since the crystal absorbs at or near those wavelengths.", "Sunlight (AM1.5G) offers 63.5 mA/cm² above the band gap of 0.57 eV, of which a film 500 nm thick on a mirror, with no reflection at its front, absorbs 50.8 by direct transitions. With only the radiative loss of a perfect absorber with that gap, a film's efficiency would be 14.2%.", "The remaining notes are on the crystal's structure and ground state.", "The magnetic order is undecided, since the lowest states are too close to rank with confidence.", "Calculated moments can open a gap as narrow as this crystal's in one that is really a metal, as r²SCAN's do in TaSe₂, though a real gap may also be wider."]}, "run_times": {"this_property": ["HSE06 single point with band energies, 5 runs (7 atoms, 50 k-points, spin-polarised): from 28 s (bands at 10 k-points) to 59 s (bands at 11 k-points) on 16 vCPUs, summing to 3.5 min.", "PBEsol+U single point, 6 runs (7 atoms, 18 k-points, spin-polarised): 4 to 19 s each on 4 vCPUs, summing to 67 s.", "PBEsol+U search for the lowest filling of the orbitals (7 atoms, 18 k-points, spin-polarised, light settings): 14 s on 4 vCPUs (AMD EPYC).", "r²SCAN single point with independent-particle optics (7 atoms, 576 k-points, 93 bands, k·p interpolation between the k-points, spin-polarised): 2.0 min on 16 vCPUs (Intel Xeon).", "r²SCAN single point with independent-particle optics (7 atoms, 576 k-points, 1 k-point for the optics, 20 empty bands, spin-polarised): 1.8 min on 16 vCPUs (Intel Xeon).", "Together these used 2.0 vCPU-hours."]}}